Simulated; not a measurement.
{"formula": "BiMnSn2Te5", "space_group": "P2_1", "property": "magnetic ground state among collinear orders", "method": {"name": "r²SCAN+rVV10", "program": "dft", "known_error": "On insulators without a U in our tests, it told rightly whether a magnet has a net moment or is an antiferromagnet in 124 of 135, missed measured ordered moments by 0.4 μB on average, and gave an order to 9 of 22 that really have none. Its competing phases and elements may have used any of our builds. Put on one zero, their energies agreed within 0.13 meV per atom in nine of ten, but about one magnetic run in fifty ended in another state."}, "notes": ["The moments are spins alone, and a site's is that within a sphere whose radius is about 0.4 of its atom's shortest bond.", "A label such as Te3 counts that element's sites, in the structure's order.", "The values with spin–orbit coupling rest on a further run, with no atom moved and the spins started along c. All the others leave it out.", "Without spin–orbit coupling, the gap in r²SCAN+rVV10 of a compound of Pb, Bi or Po can be far wider than the real one, as it is in PbTe and Bi₂Te₃."], "caution": "Some of these results are doubtful; see the notes after them.", "values": {"magnetic_order": "antiferromagnetic", "kind_of_order_is_decided_in_this_method": true, "net_moment_μB_per_formula_unit": 0.0, "site_moments_μB": {"Mn": [3.92, -3.92], "Te3": [0.08, -0.08], "Te4": [0.04, -0.04], "Te5": [0.08, -0.08]}, "with_spin_orbit": {"sizes_of_spin_moments_μB": {"Mn": 3.92}}, "without_it_on_the_same_k_points": {"sizes_of_spin_moments_μB": {"Mn": 3.91}}, "list_of_orders": [{"order": "spins opposed in all of the Mn–Mn pairs at 4.33 Å, all at 6.98 Å and all at 9.83 Å", "energy_meV_per_magnetic_atom": -19.0}, {"order": "the ground state's order (spins opposed in all of the Mn–Mn pairs at 4.33 Å, all at 6.98 Å and none at 9.83 Å)", "energy_meV_per_magnetic_atom": -17.9}, {"order": "spins opposed in all of the Mn–Mn pairs at 4.33 Å, half at 6.98 Å and none at 9.83 Å", "energy_meV_per_magnetic_atom": -10.8}, {"order": "spins opposed in all of the Mn–Mn pairs at 4.33 Å, none at 6.98 Å and all at 9.83 Å", "energy_meV_per_magnetic_atom": -2.5}, {"order": "parallel spins", "energy_meV_per_magnetic_atom": 0}]}, "structure": {"cell": {"a": 4.328, "b": 13.731, "c": 9.829, "beta": 102.27}, "sites": [["Bi", "2a", 0.2009, 0, 0.4326], ["Mn", "2a", 0.4754, 0.4456, 0.9348], ["Sn", "2a", 0.0246, 0.32, 0.2609], ["Sn", "2a", 0.1054, 0.6807, 0.2232], ["Te", "2a", 0.062, 0.0544, 0.1393], ["Te", "2a", 0.2704, 0.6561, 0.5305], ["Te", "2a", 0.3425, 0.3459, 0.6913], ["Te", "2a", 0.3708, 0.0159, 0.7975], ["Te", "2a", 0.4453, 0.2728, 0.0574]], "relaxed_in": "r²SCAN+rVV10", "starting_structure": "a calculated one from the Alexandria database"}, "ground_state": {"method": "r²SCAN+rVV10", "program": "dft", "energy_above_hull_meV_per_atom": 88}, "notes_on_the_results": {"notes": ["By their coarse meshes of k-points, the list's energies can be several meV off.", "The crystal's relaxation began in space group Cmc2_1 with 18 atoms in the primitive cell, and didn't keep that symmetry.", "Spins are opposed in all of the Mn–Mn pairs at 4.33 Å. The spins form alternating (120) layers, 3.6 Å apart.", "No state is clearly lower than this one, of those found from 23 collinear starts. The list's distances and energies, per Mn, are from rougher runs with fewer k-points, on one structure close to the final one. With the two compared states relaxed and with the full k-points, this state lies 16.0 meV per Mn below parallel spins. With the full k-points, and relaxed, the order that promised the most (at −19.0 in the rougher runs) lies 0.6 meV per Mn below this state. The list leaves out further states, from −2.3 up.", "Parallel spins gain 14.5 meV per Mn by a distortion that changes the crystal's symmetry, to which an opposed order led, and the comparison allows for that."]}}